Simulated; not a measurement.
{"formula": "AgAu7In2Sb2", "space_group": "C2/m", "property": "electric field gradients and quadrupole couplings", "method": {"name": "r²SCAN", "program": "dft", "known_error": "These runs use's own PAW data, which differ from the ground state's."}, "notes": ["The gradients are for atoms at rest. Vzz is the tensor's principal value of largest size. A coupling is the size of eQVzz/h, for the isotope's tabulated quadrupole moment Q (Stone, IAEA, INDC(NDS)-0833, 2021). A site's number counts its element's sites in the structure's order.", "Spin–orbit coupling is left out, which can move the gradients at and beside Au, In and Sb. In our tests it moved some heavy elements' by next to nothing, and Bi's in Bi₂Se₃ by over half."], "caution": "Some of these results are doubtful; see the notes after them.", "structure": {"cell": {"a": 5.761, "b": 5.728, "c": 15.79, "beta": 92.46}, "sites": [["Ag", "2a", 0, 0, 0], ["Au", "2b", 0, 0.5, 0], ["Au", "4i", 0.3426, 0, 0.5753], ["Au", "8j", 0.2345, 0.2499, 0.8638], ["In", "4i", 0.471, 0, 0.741], ["Sb", "4i", 0.1479, 0, 0.411]], "relaxed_in": "r²SCAN", "starting_structure": "a calculated one from the Alexandria database"}, "values": {"sites": {"Ag": {"Vzz_1e21_V_per_m2": 0.27, "asymmetry": 0.67}, "Au1": {"Vzz_1e21_V_per_m2": -2.72, "asymmetry": 0.04, "Vzz_axis": "at 90° to its shortest bond (to Ag)", "isotope": "197Au", "quadrupole_coupling_size_MHz": 36.0, "highest_NQR_line_MHz": 18.0}, "Au2": {"Vzz_1e21_V_per_m2": -10.4, "asymmetry": 0.2, "Vzz_axis": "towards a neighbouring Sb", "isotope": "197Au", "quadrupole_coupling_size_MHz": 137, "highest_NQR_line_MHz": 68.9}, "Au3": {"Vzz_1e21_V_per_m2": 4.55, "asymmetry": 0.48, "Vzz_axis": "along c", "isotope": "197Au", "quadrupole_coupling_size_MHz": 60.2, "highest_NQR_line_MHz": 31.2}, "In": {"Vzz_1e21_V_per_m2": -17.7, "asymmetry": 0.27, "isotope": "115In", "quadrupole_coupling_size_MHz": 331, "highest_NQR_line_MHz": 54.9}, "Sb": {"Vzz_1e21_V_per_m2": 11.2, "asymmetry": 0.46, "isotope": "121Sb", "quadrupole_coupling_size_MHz": 148, "highest_NQR_line_MHz": 42.6}}}, "ground_state": {"method": "r²SCAN", "program": "dft", "energy_above_hull_meV_per_atom": 79, "magnetic_order": "none"}, "notes_on_the_results": {"notes": ["At Au1, a coarser mesh of k-points changes the gradient by 14%.", "At Au3, a coarser mesh of k-points changes the gradient by 8%.", "By Löwdin's projections in the DFT code, Au1's d orbitals hold 9.79 electrons, and dxy + dx²−y² − (dxz + dyz)/2 − dz² is +0.01, with z along the axis of Vzz; Au2's d orbitals hold 9.61 electrons, and dxy + dx²−y² − (dxz + dyz)/2 − dz² is +0.06, with z along the axis of Vzz; Au3's d orbitals hold 9.72 electrons, and dxy + dx²−y² − (dxz + dyz)/2 − dz² is 0.00, with z along the axis of Vzz. These counts move charge from anions to cations, so they compare only between sites with like neighbours, and to about 0.03 electron. A positive imbalance makes Vzz more positive, but uneven p orbitals, which aren't counted, often outweigh it.", "The gradient at Au1, Au2 and Au3 is less sure than the known error says. Those of linear gold(I) were 11 to 38% too small, and those of square-planar gold(III) up to 1.9 mm/s off, most of all where the measured one is near zero.", "At Ag, In and Sb, a coarser mesh of k-points may change the gradient by up to a quarter, or by 0.04 × 10²¹ V/m² where it is small."]}, "run_times": {"this_property": ["r²SCAN single point with electric field gradients (12 atoms, 726 k-points): 70 s on 16 vCPUs (Intel Xeon).", "r²SCAN single point with electric field gradients on a coarser k-mesh as a check (12 atoms, 392 k-points): 1.9 min on 4 vCPUs (Intel Xeon).", "r²SCAN single point (12 atoms, 392 k-points): 49 s on 16 vCPUs (Intel Xeon).", "Together these used 39 vCPU-minutes."]}}